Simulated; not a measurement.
{"series": "A molecule breaks one of a surface atom's bonds (the proton's relay: none; the surface: amorphous SiO₂ with 4.1 F per nm²; the site: 1; the bond: to *O (a back bond); the atom's end groups: F₂; the atom's bonds to the solid: 2; the earlier steps: 1 × HF)", "what_changes": "the etchant", "about": "These values are gathered from the members' own records, and the series may have further members that aren't given here. A pair of members is compared in the methods that have both. The methods disagree on it if two put it in opposite orders, each by more than any stated margin, and it's otherwise too close to tell if one is within that margin. Signs are counted likewise. A percentage is null where the mean size is within the margin. Agreement between methods doesn't show that they're right.", "quantities": [{"quantity": "the barrier from the lowest earlier minimum on the surface to the saddle, in eV", "methods_and_checks": ["Plane-wave PAW DFT on slabs in VASP 6.6.1, with no zero-point terms. A learned potential proposed the structures, r²SCAN+rVV10 converged them, and any other method is a single point on those. Where 17 saddles from the same search were set against experiments, mostly for small molecules on silicon and metals, r²SCAN+rVV10's energy from the gas was off by 0.38 eV on average (70% of their mean size), and too low in 16. Against seven measured activation energies of eliminations from silanes, halodisilanes and germanes in the gas, r²SCAN+rVV10 with zero-point terms was off by 0.18 eV on average (8%), and missed our mark on the changes between like reactions (0.28 eV off, or about 100% of their mean size). On those molecules ωB97M-V (7%) and CCSD(T) (5%) met our marks. The highest step of one atom's removal didn't predict the measured activation energies of eight whole etches of Si and SiO₂, and missed our mark. Three of those, all by halogens or their atoms, had a stage for which no path to a stable product was found, and the other five were off by 0.8 eV on average (about 80%). These checks, and any counts of repeated searches, are from calculations in our DFT code, another code. The quickest 26 of 28 steps that were searched afresh in both codes had the same sort of outcome, though in one a search found only a part of the path. Their r²SCAN+rVV10 barriers and other energies differed by a mean 0.018 eV (under 2%), and by at most 0.05 eV but for two reaction energies (0.13 and 0.28 eV), whose searches probably found different products. The other 2 weren't compared. RPBE has no dispersion term, so can put a state that dispersion binds, as it does a large adsorbed molecule, far too high. The methods' agreement is therefore also counted without it. A value “on a cluster” is a hybrid's on the slab, corrected to the named method on a cluster that is cut from it, and so isn't independent of that hybrid's."], "members": [{"member": "CF₄", "note": "Its own record lists a doubt.", "r²SCAN+rVV10": 3.1, "CCSD(T) on a cluster": 3.52, "HSE06-D3(BJ)": 3.43, "rev-vdW-DF2": 3.03, "RPBE": 3.51, "ωB97M-V on a cluster": 3.31}, {"member": "CHF₃", "note": "Its own record lists a doubt.", "r²SCAN+rVV10": 2.48, "CCSD(T) on a cluster": 2.83, "HSE06-D3(BJ)": 2.76, "rev-vdW-DF2": 2.42, "RPBE": 2.8, "ωB97M-V on a cluster": 2.65}, {"member": "CH₃F", "note": "Its own record lists a doubt.", "r²SCAN+rVV10": 2.3, "CCSD(T) on a cluster": 2.67, "HSE06-D3(BJ)": 2.62, "rev-vdW-DF2": 2.27, "RPBE": 2.8, "ωB97M-V on a cluster": 2.52}, {"member": "COF₂", "note": "Its own record lists a doubt.", "r²SCAN+rVV10": 1.83, "CCSD(T) on a cluster": 2.2, "HSE06-D3(BJ)": 2.12, "rev-vdW-DF2": 1.77, "RPBE": 2.14, "ωB97M-V on a cluster": 2.08}, {"member": "ClF₃", "note": "Its own record lists a doubt.", "r²SCAN+rVV10": 0.66, "CCSD(T) on a cluster": 0.83, "HSE06-D3(BJ)": 0.78, "rev-vdW-DF2": 0.63, "RPBE": 0.89, "ωB97M-V on a cluster": 0.81}, {"member": "FNO", "note": "Its own record lists a doubt.", "CCSD(T) on a cluster": 0.38, "HSE06-D3(BJ)": 0.42, "rev-vdW-DF2": 0.34, "RPBE": 0.61, "ωB97M-V on a cluster": 0.37}, {"member": "HCl", "note": "Its own record lists a doubt.", "r²SCAN+rVV10": 1.3, "CCSD(T) on a cluster": 1.59, "HSE06-D3(BJ)": 1.36, "rev-vdW-DF2": 1.24, "RPBE": 1.59, "ωB97M-V on a cluster": 1.45}, {"member": "HF", "note": "Its own record lists a doubt.", "r²SCAN+rVV10": 1.09, "CCSD(T) on a cluster": 1.33, "HSE06-D3(BJ)": 1.19, "rev-vdW-DF2": 1.05, "RPBE": 1.26, "ωB97M-V on a cluster": 1.22}, {"member": "H₂O", "note": "Its own record lists a doubt.", "r²SCAN+rVV10": 1.14, "CCSD(T) on a cluster": 1.33, "HSE06-D3(BJ)": 1.16, "rev-vdW-DF2": 1.05, "RPBE": 1.1, "ωB97M-V on a cluster": 1.22}]}, {"quantity": "the largest rise on the whole way from the reactants to the products, any desorption included, in eV", "methods_and_checks": ["Plane-wave PAW DFT on slabs in VASP 6.6.1, with no zero-point terms. A learned potential proposed the structures, r²SCAN+rVV10 converged them, and any other method is a single point on those. Where 17 saddles from the same search were set against experiments, mostly for small molecules on silicon and metals, r²SCAN+rVV10's energy from the gas was off by 0.38 eV on average (70% of their mean size), and too low in 16. Against seven measured activation energies of eliminations from silanes, halodisilanes and germanes in the gas, r²SCAN+rVV10 with zero-point terms was off by 0.18 eV on average (8%), and missed our mark on the changes between like reactions (0.28 eV off, or about 100% of their mean size). On those molecules ωB97M-V (7%) and CCSD(T) (5%) met our marks. The highest step of one atom's removal didn't predict the measured activation energies of eight whole etches of Si and SiO₂, and missed our mark. Three of those, all by halogens or their atoms, had a stage for which no path to a stable product was found, and the other five were off by 0.8 eV on average (about 80%). These checks, and any counts of repeated searches, are from calculations in our DFT code, another code. The quickest 26 of 28 steps that were searched afresh in both codes had the same sort of outcome, though in one a search found only a part of the path. Their r²SCAN+rVV10 barriers and other energies differed by a mean 0.018 eV (under 2%), and by at most 0.05 eV but for two reaction energies (0.13 and 0.28 eV), whose searches probably found different products. The other 2 weren't compared. RPBE has no dispersion term, so can put a state that dispersion binds, as it does a large adsorbed molecule, far too high. The methods' agreement is therefore also counted without it. A value “on a cluster” is a hybrid's on the slab, corrected to the named method on a cluster that is cut from it, and so isn't independent of that hybrid's."], "members": [{"member": "CF₄", "note": "Its own record lists a doubt.", "r²SCAN+rVV10": 3.1, "CCSD(T) on a cluster": 3.52, "HSE06-D3(BJ)": 3.43, "rev-vdW-DF2": 3.03, "RPBE": 3.73, "ωB97M-V on a cluster": 3.31}, {"member": "CHF₃", "note": "Its own record lists a doubt.", "r²SCAN+rVV10": 2.48, "CCSD(T) on a cluster": 2.83, "HSE06-D3(BJ)": 2.76, "rev-vdW-DF2": 2.42, "RPBE": 3.03, "ωB97M-V on a cluster": 2.65}, {"member": "CH₃F", "note": "Its own record lists a doubt.", "r²SCAN+rVV10": 2.3, "CCSD(T) on a cluster": 2.67, "HSE06-D3(BJ)": 2.62, "rev-vdW-DF2": 2.27, "RPBE": 2.96, "ωB97M-V on a cluster": 2.52}, {"member": "COF₂", "note": "Its own record lists a doubt.", "r²SCAN+rVV10": 1.83, "CCSD(T) on a cluster": 2.2, "HSE06-D3(BJ)": 2.12, "rev-vdW-DF2": 1.77, "RPBE": 2.39, "ωB97M-V on a cluster": 2.08}, {"member": "ClF₃", "note": "Its own record lists a doubt.", "r²SCAN+rVV10": 0.66, "CCSD(T) on a cluster": 0.83, "HSE06-D3(BJ)": 0.78, "rev-vdW-DF2": 0.63, "RPBE": 1.2, "ωB97M-V on a cluster": 0.81}, {"member": "FNO", "note": "Its own record lists a doubt.", "CCSD(T) on a cluster": 0.38, "HSE06-D3(BJ)": 0.42, "rev-vdW-DF2": 0.34, "RPBE": 0.81, "ωB97M-V on a cluster": 0.37}, {"member": "HCl", "note": "Its own record lists a doubt.", "r²SCAN+rVV10": 1.3, "CCSD(T) on a cluster": 1.59, "HSE06-D3(BJ)": 1.36, "rev-vdW-DF2": 1.24, "RPBE": 1.63, "ωB97M-V on a cluster": 1.45}, {"member": "HF", "note": "Its own record lists a doubt.", "r²SCAN+rVV10": 1.09, "CCSD(T) on a cluster": 1.33, "HSE06-D3(BJ)": 1.19, "rev-vdW-DF2": 1.05, "RPBE": 1.41, "ωB97M-V on a cluster": 1.22}, {"member": "H₂O", "note": "Its own record lists a doubt.", "r²SCAN+rVV10": 1.14, "CCSD(T) on a cluster": 1.33, "HSE06-D3(BJ)": 1.16, "rev-vdW-DF2": 1.05, "RPBE": 1.1, "ωB97M-V on a cluster": 1.22}]}, {"quantity": "the saddle's energy from the gas, in eV", "methods_and_checks": ["Plane-wave PAW DFT on slabs in VASP 6.6.1, with no zero-point terms. A learned potential proposed the structures, r²SCAN+rVV10 converged them, and any other method is a single point on those. Where 17 saddles from the same search were set against experiments, mostly for small molecules on silicon and metals, r²SCAN+rVV10's energy from the gas was off by 0.38 eV on average (70% of their mean size), and too low in 16. Against seven measured activation energies of eliminations from silanes, halodisilanes and germanes in the gas, r²SCAN+rVV10 with zero-point terms was off by 0.18 eV on average (8%), and missed our mark on the changes between like reactions (0.28 eV off, or about 100% of their mean size). On those molecules ωB97M-V (7%) and CCSD(T) (5%) met our marks. The highest step of one atom's removal didn't predict the measured activation energies of eight whole etches of Si and SiO₂, and missed our mark. Three of those, all by halogens or their atoms, had a stage for which no path to a stable product was found, and the other five were off by 0.8 eV on average (about 80%). These checks, and any counts of repeated searches, are from calculations in our DFT code, another code. The quickest 26 of 28 steps that were searched afresh in both codes had the same sort of outcome, though in one a search found only a part of the path. Their r²SCAN+rVV10 barriers and other energies differed by a mean 0.018 eV (under 2%), and by at most 0.05 eV but for two reaction energies (0.13 and 0.28 eV), whose searches probably found different products. The other 2 weren't compared. RPBE has no dispersion term, so can put a state that dispersion binds, as it does a large adsorbed molecule, far too high. The methods' agreement is therefore also counted without it. A value “on a cluster” is a hybrid's on the slab, corrected to the named method on a cluster that is cut from it, and so isn't independent of that hybrid's."], "members": [{"member": "CF₄", "note": "Its own record lists a doubt.", "r²SCAN+rVV10": 2.78, "CCSD(T) on a cluster": 3.33, "HSE06-D3(BJ)": 3.24, "rev-vdW-DF2": 2.81, "RPBE": 3.73, "ωB97M-V on a cluster": 3.12}, {"member": "CHF₃", "note": "Its own record lists a doubt.", "r²SCAN+rVV10": 2.07, "CCSD(T) on a cluster": 2.54, "HSE06-D3(BJ)": 2.48, "rev-vdW-DF2": 2.12, "RPBE": 3.03, "ωB97M-V on a cluster": 2.36}, {"member": "CH₃F", "note": "Its own record lists a doubt.", "r²SCAN+rVV10": 1.95, "CCSD(T) on a cluster": 2.38, "HSE06-D3(BJ)": 2.35, "rev-vdW-DF2": 1.98, "RPBE": 2.96, "ωB97M-V on a cluster": 2.23}, {"member": "COF₂", "note": "Its own record lists a doubt.", "r²SCAN+rVV10": 1.36, "CCSD(T) on a cluster": 1.84, "HSE06-D3(BJ)": 1.78, "rev-vdW-DF2": 1.4, "RPBE": 2.39, "ωB97M-V on a cluster": 1.71}, {"member": "ClF₃", "note": "Its own record lists a doubt.", "r²SCAN+rVV10": 0.18, "CCSD(T) on a cluster": 0.53, "HSE06-D3(BJ)": 0.51, "rev-vdW-DF2": 0.26, "RPBE": 1.2, "ωB97M-V on a cluster": 0.51}, {"member": "FNO", "note": "Its own record lists a doubt.", "r²SCAN+rVV10": -0.12, "CCSD(T) on a cluster": 0.09, "HSE06-D3(BJ)": 0.17, "rev-vdW-DF2": 0.01, "RPBE": 0.81, "ωB97M-V on a cluster": 0.08}, {"member": "HCl", "note": "Its own record lists a doubt.", "r²SCAN+rVV10": 1.04, "CCSD(T) on a cluster": 1.33, "HSE06-D3(BJ)": 1.1, "rev-vdW-DF2": 1.01, "RPBE": 1.63, "ωB97M-V on a cluster": 1.19}, {"member": "HF", "note": "Its own record lists a doubt.", "r²SCAN+rVV10": 0.64, "CCSD(T) on a cluster": 1.02, "HSE06-D3(BJ)": 0.88, "rev-vdW-DF2": 0.74, "RPBE": 1.41, "ωB97M-V on a cluster": 0.88}, {"member": "H₂O", "note": "Its own record lists a doubt.", "r²SCAN+rVV10": 0.64, "CCSD(T) on a cluster": 0.94, "HSE06-D3(BJ)": 0.76, "rev-vdW-DF2": 0.65, "RPBE": 1.1, "ωB97M-V on a cluster": 0.8}], "agreement": {"margin": 0.03, "all methods but CCSD(T) on a cluster and RPBE and ωB97M-V on a cluster": {"on_each_member's_sign": {"agree": 8, "disagree": 1}, "on_each_pair's_order": {"agree": 35, "disagree": 0, "too_close_to_tell": 1}}, "all methods": {"on_each_member's_sign": {"agree": 8, "disagree": 1}, "on_each_pair's_order": {"agree": 34, "disagree": 1, "too_close_to_tell": 1}}, "HSE06-D3(BJ) against r²SCAN+rVV10": {"on_each_member's_sign": {"agree": 8, "disagree": 1}, "on_each_pair's_order": {"agree": 35, "disagree": 0, "too_close_to_tell": 1}, "mean_difference": 0.303, "mean_absolute_difference_as_percent_of_the_mean_size": 25.3, "mean_absolute_difference_in_changes_between_members_as_percent_of_their_mean_size": 14.3}, "rev-vdW-DF2 against r²SCAN+rVV10": {"on_each_member's_sign": {"agree": 8, "disagree": 0, "too_close_to_tell": 1}, "on_each_pair's_order": {"agree": 35, "disagree": 0, "too_close_to_tell": 1}, "mean_difference": 0.0489, "mean_absolute_difference_as_percent_of_the_mean_size": 4.6, "mean_absolute_difference_in_changes_between_members_as_percent_of_their_mean_size": 5.0}, "CCSD(T) on a cluster against r²SCAN+rVV10": {"on_each_member's_sign": {"agree": 8, "disagree": 1}, "on_each_pair's_order": {"agree": 35, "disagree": 0, "too_close_to_tell": 1}, "mean_difference": 0.384, "mean_absolute_difference_as_percent_of_the_mean_size": 32.1, "mean_absolute_difference_in_changes_between_members_as_percent_of_their_mean_size": 11.4}, "RPBE against r²SCAN+rVV10": {"on_each_member's_sign": {"agree": 8, "disagree": 1}, "on_each_pair's_order": {"agree": 34, "disagree": 1, "too_close_to_tell": 1}, "mean_difference": 0.858, "mean_absolute_difference_as_percent_of_the_mean_size": 71.6, "mean_absolute_difference_in_changes_between_members_as_percent_of_their_mean_size": 19.8}, "ωB97M-V on a cluster against r²SCAN+rVV10": {"on_each_member's_sign": {"agree": 8, "disagree": 1}, "on_each_pair's_order": {"agree": 35, "disagree": 0, "too_close_to_tell": 1}, "mean_difference": 0.26, "mean_absolute_difference_as_percent_of_the_mean_size": 21.7, "mean_absolute_difference_in_changes_between_members_as_percent_of_their_mean_size": 8.0}}}, {"quantity": "the adsorption energy, in eV", "methods_and_checks": ["Plane-wave PAW DFT on slabs in VASP 6.6.1, with no zero-point terms. A learned potential proposed the structures, r²SCAN+rVV10 converged them, and any other method is a single point on those. Where 17 saddles from the same search were set against experiments, mostly for small molecules on silicon and metals, r²SCAN+rVV10's energy from the gas was off by 0.38 eV on average (70% of their mean size), and too low in 16. Against seven measured activation energies of eliminations from silanes, halodisilanes and germanes in the gas, r²SCAN+rVV10 with zero-point terms was off by 0.18 eV on average (8%), and missed our mark on the changes between like reactions (0.28 eV off, or about 100% of their mean size). On those molecules ωB97M-V (7%) and CCSD(T) (5%) met our marks. The highest step of one atom's removal didn't predict the measured activation energies of eight whole etches of Si and SiO₂, and missed our mark. Three of those, all by halogens or their atoms, had a stage for which no path to a stable product was found, and the other five were off by 0.8 eV on average (about 80%). These checks, and any counts of repeated searches, are from calculations in our DFT code, another code. The quickest 26 of 28 steps that were searched afresh in both codes had the same sort of outcome, though in one a search found only a part of the path. Their r²SCAN+rVV10 barriers and other energies differed by a mean 0.018 eV (under 2%), and by at most 0.05 eV but for two reaction energies (0.13 and 0.28 eV), whose searches probably found different products. The other 2 weren't compared. RPBE has no dispersion term, so can put a state that dispersion binds, as it does a large adsorbed molecule, far too high. The methods' agreement is therefore also counted without it. A value “on a cluster” is a hybrid's on the slab, corrected to the named method on a cluster that is cut from it, and so isn't independent of that hybrid's."], "members": [{"member": "CF₄", "note": "Its own record lists a doubt.", "r²SCAN+rVV10": -0.32, "CCSD(T) on a cluster": -0.19, "HSE06-D3(BJ)": -0.18, "rev-vdW-DF2": -0.22, "RPBE": 0.22, "ωB97M-V on a cluster": -0.19}, {"member": "CHF₃", "note": "Its own record lists a doubt.", "r²SCAN+rVV10": -0.41, "CCSD(T) on a cluster": -0.29, "HSE06-D3(BJ)": -0.27, "rev-vdW-DF2": -0.3, "RPBE": 0.23, "ωB97M-V on a cluster": -0.29}, {"member": "CH₃F", "note": "Its own record lists a doubt.", "r²SCAN+rVV10": -0.35, "CCSD(T) on a cluster": -0.28, "HSE06-D3(BJ)": -0.27, "rev-vdW-DF2": -0.28, "RPBE": 0.17, "ωB97M-V on a cluster": -0.3}, {"member": "COF₂", "note": "Its own record lists a doubt.", "r²SCAN+rVV10": -0.48, "CCSD(T) on a cluster": -0.36, "HSE06-D3(BJ)": -0.34, "rev-vdW-DF2": -0.36, "RPBE": 0.26, "ωB97M-V on a cluster": -0.36}, {"member": "ClF₃", "note": "Its own record lists a doubt.", "r²SCAN+rVV10": -0.48, "CCSD(T) on a cluster": -0.3, "HSE06-D3(BJ)": -0.27, "rev-vdW-DF2": -0.37, "ωB97M-V on a cluster": -0.29}, {"member": "FNO", "note": "Its own record lists a doubt.", "r²SCAN+rVV10": -0.43, "CCSD(T) on a cluster": -0.29, "HSE06-D3(BJ)": -0.25, "rev-vdW-DF2": -0.32, "RPBE": 0.2, "ωB97M-V on a cluster": -0.29}, {"member": "HCl", "note": "Its own record lists a doubt.", "r²SCAN+rVV10": -0.26, "CCSD(T) on a cluster": -0.25, "HSE06-D3(BJ)": -0.26, "rev-vdW-DF2": -0.23, "RPBE": 0.04, "ωB97M-V on a cluster": -0.26}, {"member": "HF", "note": "Its own record lists a doubt.", "r²SCAN+rVV10": -0.45, "RPBE": 0.15, "ωB97M-V on a cluster": -0.34}, {"member": "H₂O", "note": "Its own record lists a doubt.", "r²SCAN+rVV10": -0.49, "CCSD(T) on a cluster": -0.4, "HSE06-D3(BJ)": -0.41, "rev-vdW-DF2": -0.4, "RPBE": 0.01, "ωB97M-V on a cluster": -0.43}]}, {"quantity": "the reaction energy, in eV", "methods_and_checks": ["Plane-wave PAW DFT on slabs in VASP 6.6.1, with no zero-point terms. A learned potential proposed the structures, r²SCAN+rVV10 converged them, and any other method is a single point on those. Where 17 saddles from the same search were set against experiments, mostly for small molecules on silicon and metals, r²SCAN+rVV10's energy from the gas was off by 0.38 eV on average (70% of their mean size), and too low in 16. Against seven measured activation energies of eliminations from silanes, halodisilanes and germanes in the gas, r²SCAN+rVV10 with zero-point terms was off by 0.18 eV on average (8%), and missed our mark on the changes between like reactions (0.28 eV off, or about 100% of their mean size). On those molecules ωB97M-V (7%) and CCSD(T) (5%) met our marks. The highest step of one atom's removal didn't predict the measured activation energies of eight whole etches of Si and SiO₂, and missed our mark. Three of those, all by halogens or their atoms, had a stage for which no path to a stable product was found, and the other five were off by 0.8 eV on average (about 80%). These checks, and any counts of repeated searches, are from calculations in our DFT code, another code. The quickest 26 of 28 steps that were searched afresh in both codes had the same sort of outcome, though in one a search found only a part of the path. Their r²SCAN+rVV10 barriers and other energies differed by a mean 0.018 eV (under 2%), and by at most 0.05 eV but for two reaction energies (0.13 and 0.28 eV), whose searches probably found different products. The other 2 weren't compared. RPBE has no dispersion term, so can put a state that dispersion binds, as it does a large adsorbed molecule, far too high. The methods' agreement is therefore also counted without it. A value “on a cluster” is a hybrid's on the slab, corrected to the named method on a cluster that is cut from it, and so isn't independent of that hybrid's."], "members": [{"member": "CF₄", "note": "Its own record lists a doubt. It's to the lowest product found, which is at another bond or site than the path. The path's own is -0.36 eV in r²SCAN+rVV10.", "r²SCAN+rVV10": -0.54, "HSE06-D3(BJ)": -0.25, "rev-vdW-DF2": -0.41, "RPBE": 0.29}, {"member": "CHF₃", "note": "Its own record lists a doubt. It's to the lowest product found, which is at another bond or site than the path. The path's own is -0.43 eV in r²SCAN+rVV10. r²SCAN+rVV10 chose that product, and in RPBE the record's other one is lower.", "r²SCAN+rVV10": -0.54, "HSE06-D3(BJ)": -0.29, "rev-vdW-DF2": -0.42}, {"member": "CH₃F", "note": "Its own record lists a doubt.", "r²SCAN+rVV10": -0.52, "CCSD(T) on a cluster": -0.43, "HSE06-D3(BJ)": -0.39, "rev-vdW-DF2": -0.41, "RPBE": 0.28, "ωB97M-V on a cluster": -0.42}, {"member": "COF₂", "note": "Its own record lists a doubt. It's to the lowest product found, which is at another bond or site than the path. The path's own is -0.69 eV in r²SCAN+rVV10.", "r²SCAN+rVV10": -0.79, "HSE06-D3(BJ)": -0.58, "rev-vdW-DF2": -0.65, "RPBE": -0.04}, {"member": "ClF₃", "note": "Its own record lists a doubt. It's to the lowest product found, which is at another bond or site than the path. The path's own is -0.43 eV in r²SCAN+rVV10.", "r²SCAN+rVV10": -1.11, "HSE06-D3(BJ)": -0.86, "rev-vdW-DF2": -0.94, "RPBE": -0.05}, {"member": "FNO", "note": "Its own record lists a doubt. It's to the lowest product found. The path's own is -0.36 eV in r²SCAN+rVV10.", "r²SCAN+rVV10": -0.53, "rev-vdW-DF2": -0.39, "RPBE": 0.33}, {"member": "HCl", "note": "Its own record lists a doubt. It's to the lowest product found, which is at another bond or site than the path. The path's own is +0.14 eV in r²SCAN+rVV10.", "r²SCAN+rVV10": -0.17, "HSE06-D3(BJ)": -0.15, "rev-vdW-DF2": -0.14, "RPBE": 0.35}, {"member": "HF", "note": "Its own record lists a doubt. It's to the lowest product found, which is at another bond or site than the path. The path's own is -0.47 eV in r²SCAN+rVV10.", "r²SCAN+rVV10": -0.73, "HSE06-D3(BJ)": -0.6, "rev-vdW-DF2": -0.63, "RPBE": -0.25}, {"member": "H₂O", "note": "Its own record lists a doubt. It's to the lowest product found. The path's own is -0.43 eV in r²SCAN+rVV10. r²SCAN+rVV10 chose that product, and in RPBE the record's other one is lower.", "r²SCAN+rVV10": -0.5, "HSE06-D3(BJ)": -0.43, "rev-vdW-DF2": -0.42, "RPBE": 0.04}]}]}